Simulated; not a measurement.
{"material": "amorphous Ti₅₁Al₂₆Nb₁₈Zr₅ oxide", "family": "optical oxide films and glasses", "design": {"base": "Ti", "second": "Al", "second_percent": 26, "third": "Zr", "third_percent": 5, "fourth": "Nb", "fourth_percent": 18}, "nominal_atomic_percent": {"Al": 8.78, "Nb": 6.08, "O": 66.22, "Ti": 17.23, "Zr": 1.69}, "method": "One cell of this glass, which learned potentials quenched from the melt and DFT then relaxed. One cell's values scatter about the glass's. Springs kept the hot anions from pairing. So fast a quench leaves more disorder than a real glass has, and the composition may really crystallise or unmix. VASP then calculated the cells in r²SCAN+rVV10 at one k-point, without spin. A cell counts as relaxed if no force is over 0.15 eV/Å. A learned potential proposes how the ions follow a strain or a field, and directions in which it slides are pinned. That can leave one cell's modulus a fifth too high. The moduli are Voigt's averages, an upper bound. Neighbours are counted within 1.32 times the cation's usual distance to its three nearest anions, and their means are over the cations. The mean bond length averages each kind of bond's median. The formation energy is from the elements' crystals and molecules, whose runs had their own cutoff and k-meshes, with no correction. The electrons' responses are plain r²SCAN's. The spectrum is of independent electrons on a finer mesh, with the empty bands raised by HSE06's shift. Tauc's line is fitted where α is 30,000 to 200,000 per cm, and no gap is given where it ends well below the cells' lowest transitions. The index is at 633 nm, from ε∞ in a finite field, with that spectrum's dispersion.", "check_against_measurements": {"summary": "Against measurements on dense films and bulk glasses of oxides and oxynitrides, this method's mean error, and its root-mean-square error in a change, were: density 1% low and 5% (45 cases); Young's modulus 18% low and 21% (29 cases); index 1% high and 3% (34 cases); dielectric constant κ 3% low and 37% (76 cases); Tauc gap 13% low and 23% (31 cases, and 1 with no value). Over amorphous materials of all sorts, they were 1% high and 2% for 50 bond lengths, and 1% high and 13% for 53 coordination numbers. No formation energy or thermal conductivity was compared.", "properties": {"density": {"bar": "met", "least_change_taken_as_resolved": "12%"}, "Young's modulus": {"bar": "missed, with an error in a change of 21% (23% among films), against a bar of 11% and 64% for predicting no change", "least_change_taken_as_resolved": "26%"}, "refractive index": {"bar": "missed, with an error in a change of 4.1% among films, against a bar of 3.5% and 19% for predicting no change", "least_change_taken_as_resolved": "7%"}, "dielectric constant κ": {"bar": "missed, with an error in a change of 37% (45% among films), against a bar of 15% and 90% for predicting no change", "least_change_taken_as_resolved": "57%"}, "Tauc gap": {"bar": "missed, with an error in a change of 23%, against a bar of 9% and 39% for predicting no change", "least_change_taken_as_resolved": "26%"}, "mean bond length": {"bar": "missed, with an error in a change of 2.7% among films, against a bar of 2% and 22% for predicting no change", "least_change_taken_as_resolved": "4%"}, "mean coordination number": {"bar": "missed, with an error in a change of 13% (15% among films), against a bar of 10% and 69% for predicting no change", "least_change_taken_as_resolved": "17%"}}}, "atoms_in_the_cell": {"Al": 10, "Nb": 6, "O": 66, "Ti": 17, "Zr": 1}, "density_g_per_cm3": 3.843, "youngs_modulus_gpa": 113.691, "mean_coordination": 5.294, "mean_bond_length_angstrom": 1.924, "formation_energy_ev_per_atom": -3.185, "static_dielectric_constant": 16.201, "refractive_index": 2.125, "tauc_gap_ev": 4.296, "bulk_modulus_gpa": 97.21, "shear_modulus_gpa": 43.557, "electronic_dielectric_constant": 4.304, "hse06_gap_between_levels_at_gamma_ev": 4.239, "failures": [], "structure_from_the_learned_potential": {"cubic_cell_side_angstrom": 10.643, "positions_angstrom": {"Al": [[7.881, 0.062, 9.291], [5.875, 1.596, 2.943], [10.465, 0.748, 0.943], [1.318, 6.481, 8.786], [5.292, 1.27, 0.31], [3.25, 5.976, 2.44], [9.602, 3.44, 9.776], [5.478, 6.39, 4.636], [4.545, 4.705, 0.408], [3.266, 3.28, 3.382]], "Nb": [[1.856, 1.429, 9.605], [9.095, 8.775, 0.712], [0.252, 5.647, 1.133], [2.346, 5.676, 5.646], [8.911, 2.426, 6.853], [8.944, 7.826, 8.406]], "O": [[7.129, 2.844, 5.935], [3.684, 4.121, 6.152], [7.681, 6.554, 8.856], [2.787, 0.75, 7.793], [9.577, 4.955, 0.047], [10.372, 9.889, 4.447], [5.503, 8.364, 0.42], [8.079, 2.915, 10.394], [8.225, 10.331, 5.531], [1.393, 5.659, 10.34], [2.416, 9.479, 3.441], [4.778, 2.676, 7.75], [6.724, 1.416, 1.357], [8.462, 9.179, 2.726], [3.362, 9.064, 6.417], [0.121, 9.633, 1.594], [8.992, 9.813, 8.097], [4.637, 2.389, 4.148], [8.318, 5.223, 3.035], [10.138, 7.932, 9.999], [6.896, 3.156, 2.982], [2.83, 4.899, 3.987], [6.939, 7.249, 4.244], [9.846, 7.134, 4.258], [4.212, 9.511, 8.667], [0.039, 2.135, 10.331], [9.384, 2.949, 4.722], [1.664, 1.045, 1.046], [7.726, 8.83, 9.861], [8.467, 5.216, 5.829], [1.088, 10.428, 9.29], [7.746, 7.366, 1.229], [3.031, 9.289, 0.746], [3.66, 4.23, 1.908], [2.32, 5.6, 7.601], [4.397, 6.883, 5.971], [4.413, 0.861, 1.964], [10.275, 1.129, 6.596], [3.746, 1.278, 9.994], [8.995, 0.057, 0.13], [1.807, 2.321, 3.679], [5.917, 4.706, 4.903], [9.627, 3.641, 8.027], [2.334, 7.909, 8.966], [0.803, 9.104, 6.913], [9.829, 1.34, 2.568], [0.319, 4.138, 2.291], [5.092, 7.084, 8.983], [1.877, 7.377, 4.921], [1.789, 3.016, 8.587], [5.327, 3.065, 0.311], [4.279, 7.002, 3.467], [10.006, 7.238, 1.822], [3.953, 4.651, 9.431], [10.427, 6.505, 7.894], [3.792, 6.409, 0.744], [8.063, 1.454, 8.107], [6.897, 0.539, 3.877], [6.268, 5.315, 0.533], [0.622, 5.073, 5.592], [1.653, 6.715, 2.316], [6.107, 0.525, 9.494], [6.284, 8.861, 6.875], [5.072, 9.4, 4.398], [5.397, 0.803, 6.398], [9.019, 7.948, 6.499]], "Ti": [[9.928, 9.964, 6.393], [8.257, 7.04, 3.106], [3.919, 7.964, 10.389], [4.802, 8.101, 7.469], [8.769, 10.634, 3.691], [7.694, 4.112, 4.389], [6.998, 3.378, 1.012], [3.548, 8.495, 4.656], [9.809, 6.281, 5.971], [6.316, 10.175, 5.48], [4.653, 0.736, 8.201], [6.596, 7.01, 10.379], [2.834, 10.544, 1.915], [3.285, 3.918, 8.054], [0.085, 2.755, 3.437], [5.241, 2.992, 5.896], [2.197, 9.535, 7.966]], "Zr": [[0.608, 8.293, 3.245]]}}, "structure_relaxed_by_dft": {"cubic_cell_side_angstrom": 10.641, "positions_angstrom": {"Al": [[7.891, 0.081, 9.285], [5.896, 1.639, 2.935], [10.484, 0.741, 0.952], [1.308, 6.467, 8.784], [5.31, 1.271, 0.304], [3.239, 5.967, 2.436], [9.587, 3.402, 9.793], [5.471, 6.379, 4.642], [4.551, 4.708, 0.405], [3.257, 3.273, 3.37]], "Nb": [[1.869, 1.424, 9.611], [9.094, 8.779, 0.717], [0.21, 5.647, 1.151], [2.355, 5.677, 5.637], [8.914, 2.451, 6.843], [8.943, 7.841, 8.412]], "O": [[7.123, 2.832, 5.914], [3.681, 4.121, 6.141], [7.686, 6.56, 8.86], [2.771, 0.738, 7.804], [9.501, 4.866, 0.154], [10.372, 9.902, 4.435], [5.499, 8.375, 0.415], [8.034, 2.838, 10.296], [8.222, 10.282, 5.512], [1.315, 5.625, 10.327], [2.433, 9.478, 3.43], [4.758, 2.664, 7.746], [6.749, 1.43, 1.354], [8.441, 9.196, 2.722], [3.362, 9.068, 6.423], [0.117, 9.638, 1.589], [9.01, 9.811, 8.107], [4.647, 2.411, 4.128], [8.388, 5.235, 3.071], [10.132, 7.891, 10.021], [6.903, 3.212, 2.94], [2.821, 4.889, 3.977], [6.93, 7.237, 4.257], [9.846, 7.158, 4.271], [4.188, 9.508, 8.683], [0.049, 2.119, 10.345], [9.368, 2.931, 4.71], [1.691, 1.042, 1.051], [7.72, 8.839, 9.865], [8.487, 5.161, 5.865], [1.086, 10.41, 9.324], [7.744, 7.361, 1.233], [3.023, 9.292, 0.734], [3.653, 4.222, 1.896], [2.31, 5.6, 7.59], [4.394, 6.894, 5.968], [4.438, 0.869, 1.962], [10.263, 1.132, 6.577], [3.759, 1.266, 9.996], [9.01, 0.056, 0.123], [1.809, 2.304, 3.702], [5.921, 4.703, 4.918], [9.654, 3.625, 8.048], [2.332, 7.888, 8.971], [0.785, 9.092, 6.928], [9.836, 1.354, 2.556], [0.367, 4.133, 2.303], [5.088, 7.097, 8.982], [1.884, 7.391, 4.905], [1.811, 3.016, 8.596], [5.33, 3.067, 0.306], [4.272, 6.99, 3.47], [9.99, 7.259, 1.849], [3.973, 4.665, 9.42], [10.429, 6.521, 7.877], [3.792, 6.403, 0.745], [8.051, 1.437, 8.053], [6.91, 0.608, 3.911], [6.279, 5.309, 0.52], [0.62, 5.095, 5.566], [1.637, 6.693, 2.301], [6.11, 0.52, 9.484], [6.276, 8.906, 6.909], [5.09, 9.409, 4.379], [5.37, 0.819, 6.384], [8.986, 7.937, 6.502]], "Ti": [[9.924, 9.968, 6.377], [8.254, 7.039, 3.114], [3.905, 7.968, 10.392], [4.799, 8.115, 7.47], [8.771, 0.011, 3.681], [7.693, 4.117, 4.388], [7.022, 3.386, 0.957], [3.553, 8.502, 4.658], [9.797, 6.284, 5.979], [6.315, 10.19, 5.466], [4.652, 0.723, 8.192], [6.594, 7.019, 10.373], [2.866, 10.545, 1.92], [3.288, 3.929, 8.051], [0.095, 2.759, 3.447], [5.241, 2.977, 5.899], [2.173, 9.529, 7.987]], "Zr": [[0.614, 8.29, 3.253]]}}, "run_times": ["melt and quench on the learned potential PET-MAD-S 1.6 (with VASP's single points, to correct its pressure), 6 runs (98 to 100 atoms): 4,086 to 12,830 s each on 4 vCPUs (AMD EPYC, Intel Xeon).", "r²SCAN+rVV10 relaxation in VASP, 6 runs (98 to 100 atoms): 491 to 3,725 s each on 16 vCPUs (AMD EPYC, Intel Xeon).", "r²SCAN response to a field in VASP, 4 runs (98 to 100 atoms): 1,771 to 2,126 s each on 16 vCPUs (AMD EPYC).", "r²SCAN+rVV10 force constants in VASP, 4 runs (98 to 100 atoms): 604 to 1,047 s each on 16 vCPUs (AMD EPYC, Intel Xeon).", "r²SCAN+rVV10 elastic constants in VASP, 6 runs (98 to 100 atoms): 1,105 to 2,037 s each on 16 vCPUs (AMD EPYC, Intel Xeon).", "HSE06 levels in VASP, 4 runs (98 to 100 atoms): 205 to 378 s each on 16 vCPUs (AMD EPYC, Intel Xeon).", "r²SCAN optical spectrum in VASP, 4 runs (98 to 100 atoms): 880 to 1,066 s each on 16 vCPUs (AMD EPYC)."]}